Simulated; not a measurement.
{"formula": "CuIn4AlSe8", "space_group": "P-42m", "property": "refractive index and optical absorption", "method": {"name": "r²SCAN+rVV10 by independent particles, moved to HSE06's gap, without excitons, local fields, phonons or spin–orbit coupling", "program": "dft", "known_error": "In our tests on 54 crystals with direct gaps over 1.2 eV, it missed the refractive index measured below the gap by 3% on average, while Abbe numbers were about a quarter too high, and absorption near the edge was often only half the measured."}, "notes": ["The onsets share the error of HSE06's gap. In our tests on 80 compounds of Cu or Ag, HSE06 missed the measured gap by 0.35 eV on average, and was usually too narrow.", "The remaining notes are on the crystal's structure and ground state.", "r²SCAN+rVV10 puts Cu's and Ag's filled d levels too high, so such a compound's gap is typically 0.6 to 1.1 eV too narrow, and can close."], "caution": "Some of these results are doubtful; see the notes after them.", "structure": {"cell": {"a": 5.789, "c": 11.211}, "sites": [["Cu", "1a", 0, 0, 0], ["In", "4m", 0, 0.5, 0.2447], ["Al", "1b", 0.5, 0.5, 0.5], ["Se", "4n", 0.2436, 0.2436, 0.3952], ["Se", "4n", 0.2562, 0.2562, 0.8927]], "relaxed_in": "r²SCAN+rVV10", "starting_structure": "a calculated one, made by putting other elements into a structure from the Materials Project or the Crystallography Open Database and relaxing it with the learned potential PET-OMat"}, "values": {"refractive_index_at_long_wavelengths": 2.67, "electronic_permittivity": 7.1, "refractive_index_at_589_nm": 2.9, "refractive_index_at_589_nm_by_polarisation": {"across c": 2.85, "along c": 3.02}, "birefringence_at_long_wavelengths": 0.086, "birefringence_at_589_nm": 0.169, "abbe_number": null, "onset_of_direct_absorption_at_1_per_μm_eV": 1.36, "onset_above_band_gap_eV": 0.04, "onset_of_direct_absorption_at_10_per_μm_eV": 2.55, "direct_absorption_at_589_nm_per_μm": 5.4, "efficiency_of_an_ideal_solar_cell_0.5_μm_thick_by_direct_absorption_percent": 31.1}, "ground_state": {"method": "r²SCAN+rVV10", "program": "dft", "energy_above_hull_meV_per_atom": 8, "magnetic_order": "none"}, "notes_on_the_results": {"notes": ["Every transition is moved up by 0.66 eV, which makes the least direct gap 1.31 eV, as in HSE06. That is also its band gap.", "The transition across r²SCAN+rVV10's least direct gap, at Γ, is allowed: its Kane energy 2|p|²/m is 1.92 eV, as a mean over polarisations (2.9 across c and 0.00 along c). That is summed over the 2 transitions within about 0.03 eV of the lowest.", "Some polarisation reaches 1 per μm at 1.33 eV, and at 1.51 eV all of them do, a spread of 0.17 eV. By axis, it is first reached at 1.33 eV across c and 1.51 eV along c.", "Up to 8 eV, the mean ε₂, smoothed, has a peak of 9.5 at 5.5 eV.", "Light of 589 nm lies above the direct gap, so the index there is the real part of a complex one, which we haven't tested and which can change fast with the wavelength. The mean index rises by 0.1309 from 656 to 486 nm, for an Abbe number of 14.5, which doesn't count, since the crystal absorbs at or near those wavelengths.", "Sunlight (AM1.5G) offers 35.6 mA/cm² above the band gap of 1.31 eV, of which a film 500 nm thick on a mirror, with no reflection at its front, absorbs 33.2. With only the radiative loss of a perfect absorber with that gap, a film's efficiency would be 31.1%. That is as uncertain as the absorption near the edge.", "The shift exceeds the gap that it corrects, so the strength of the absorption near the edge is uncertain."]}, "run_times": {"this_property": ["HSE06 single point with band energies (14 atoms, 75 k-points, bands at 9 k-points): 76 s on 16 vCPUs (AMD EPYC).", "r²SCAN+rVV10 single point with independent-particle optics, 2 runs (14 atoms, 100 k-points): 71 s (1 k-point for the optics, 22 empty bands) and 16 min (68 empty bands) on 4 vCPUs (AMD EPYC).", "Together these used 90 vCPU-minutes."]}}